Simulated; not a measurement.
{"formula": "MnRuSb6", "space_group": "C2/m", "property": "electric field gradients and quadrupole couplings", "method": {"name": "r²SCAN+rVV10", "program": "dft", "known_error": "In our tests on 74 crystals, none a known magnet or with a U, 83 quadrupole couplings lay typically 10% from the measured ones, but small ones can be far off, and in four salts with nearly degenerate d orbitals Fe's Mössbauer splittings were mostly 1.6 to 3 times too large."}, "notes": ["The gradients are for atoms at rest. Vzz is the tensor's principal value of largest size. A coupling is the size of eQVzz/h, for the isotope's tabulated quadrupole moment Q (Stone, IAEA, INDC(NDS)-0833, 2021). A site's number counts its element's sites in the structure's order.", "Spin–orbit coupling is left out, which can move the gradients at and beside Sb. In our tests it moved some heavy elements' by next to nothing, and Bi's in Bi₂Se₃ by over half.", "The gradients are those of the magnetic state, whose order, uneven filling of the orbitals or slight distortion can give a site a gradient or an asymmetry that the structure's symmetry forbids. Where it makes a site's atoms differ, the largest is given. An NQR line leaves out the hyperfine field of that order, which would split it.", "The remaining notes are on the crystal's structure and ground state.", "r²SCAN+rVV10 can give a metal moments that are too large, or that the real one lacks, and can choose the wrong order."], "caution": "Some of these results are doubtful; see the notes after them.", "values": {"sites": {"Mn": {"Vzz_1e21_V_per_m2": 0.73, "asymmetry": 0.41, "isotope": "55Mn", "quadrupole_coupling_size_MHz": 5.8, "highest_NQR_line_MHz": 1.69}, "Ru": {"Vzz_1e21_V_per_m2": -1.27, "asymmetry": 0.76, "isotope": "101Ru", "quadrupole_coupling_size_MHz": 14.2, "highest_NQR_line_MHz": 3.9}, "Sb1": {"Vzz_1e21_V_per_m2": -11.2, "asymmetry": 0.6, "Vzz_axis": "along b", "isotope": "121Sb", "quadrupole_coupling_size_MHz": 147, "highest_NQR_line_MHz": 41.6}, "Sb2": {"Vzz_1e21_V_per_m2": -31.7, "asymmetry": 0.63, "Vzz_axis": "along b", "isotope": "121Sb", "quadrupole_coupling_size_MHz": 417, "highest_NQR_line_MHz": 117}, "Sb3": {"Vzz_1e21_V_per_m2": -21.6, "asymmetry": 0.59, "Vzz_axis": "at 20° to its shortest bond (to Ru)", "isotope": "121Sb", "quadrupole_coupling_size_MHz": 284, "highest_NQR_line_MHz": 80.4}, "Sb4": {"Vzz_1e21_V_per_m2": -21.7, "asymmetry": 0.57, "Vzz_axis": "at 18° to its shortest bond (to Ru)", "isotope": "121Sb", "quadrupole_coupling_size_MHz": 285, "highest_NQR_line_MHz": 80.9}}}, "structure": {"cell": {"a": 13.234, "b": 9.343, "c": 9.386, "beta": 134.84}, "sites": [["Mn", "4e", 0.25, 0.25, 0], ["Ru", "4f", 0.25, 0.25, 0.5], ["Sb", "4i", 0.1518, 0, 0.8012], ["Sb", "4i", 0.1539, 0, 0.484], ["Sb", "8j", 0.0063, 0.3408, 0.1591], ["Sb", "8j", 0.1585, 0.3464, 0.6531]], "relaxed_in": "r²SCAN+rVV10", "starting_structure": "a calculated one from the Alexandria database"}, "ground_state": {"method": "r²SCAN+rVV10", "program": "dft", "energy_above_hull_meV_per_atom": 15, "magnetic_order": "ferromagnetic", "kind_of_order_is_decided_in_this_method": false}, "notes_on_the_results": {"notes": ["By Löwdin's projections, Sb2's p orbital along the axis of Vzz holds 1.22 electrons, and the two across it 0.97 each on average; Sb3's p orbital along the axis of Vzz holds 1.24 electrons, and the two across it 1.05 each on average; Sb4's p orbital along the axis of Vzz holds 1.24 electrons, and the two across it 1.05 each on average. These counts move charge from anions to cations, so they compare only between sites with like neighbours, and to about 0.03 electron. In our tests such counts followed large changes of a gradient, but not always those of about 10%.", "At Mn and Ru, a coarser mesh of k-points may change the gradient by up to a quarter, or by 0.04 × 10²¹ V/m² where it is small.", "The remaining notes are on the crystal's structure and ground state.", "The magnetic order is undecided, since the lowest states are too close to rank with confidence."]}, "run_times": {"this_property": ["r²SCAN+rVV10 single point with electric field gradients, 2 runs (16 atoms, spin-polarised): 92 s (6×6×6 k-mesh) and 3.6 min (500 k-points) on 16 vCPUs (AMD EPYC).", "r²SCAN+rVV10 single point (16 atoms, 256 k-points, spin-polarised): 2.5 min on 16 vCPUs (AMD EPYC).", "Together these used 2.0 vCPU-hours."]}}